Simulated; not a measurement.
{"formula": "NaFeF3", "space_group": "Cmcm", "property": "phonon spectrum", "method": {"name": "harmonic phonons by finite displacements in r²SCAN+U", "program": "The DFT code for the forces and phonopy 4.13 for the interpolation, with our own scripts for the force constants and sums", "known_error": "In our tests of r²SCAN on magnetic insulators, mostly with a U, the highest optical frequency at Γ, without any longitudinal shift, was typically 1% from the measured one and at worst 35% (17 crystals), and the entropy, which lacks the spins' part, up to 22% too low (4)."}, "notes": ["The force constants are from frozen waves at 14 distinct wavevectors, on a superlattice that is at least 12 Å across.", "The LO–TO splitting is from Born charges and ε∞ found by perturbation theory with PBEsol+U, on the crystal as relaxed in PBEsol+U, with a U of 3.5 eV on Fe, so the longitudinal modes and the highest frequency are less sure than the rest.", "The optical frequencies at Γ are without the shift of the longitudinal modes.", "The sums over the modes are given whether or not the crystal survives to each temperature, and leave out anharmonicity, thermal expansion and the spins' part.", "An instability between the calculated wavevectors could be missed, as could a weak one to a uniform strain.", "The Debye temperature is that of a Debye spectrum with the same mean frequency, and can lie far from the usual one, which rests on the sound waves.", "The dispersion's lines are in the reciprocal axes of the conventional cell, and run from Γ up to the wave that doubles the primitive cell. A point with * is interpolated, which is least sure for the lowest branches, and can make a real mode imaginary. At ζ = 0 the longitudinal modes have their shift for that direction.", "Wavevectors q are in the reciprocal axes of the conventional cell. After ≡ comes the shortest equivalent one.", "The remaining notes are on the crystal's structure and ground state.", "The measured crystal that matches it was made under high pressure, and may be only metastable at normal pressure.", "In our tests on five chlorides and bromides, the gap in r²SCAN with a U was up to 1.5 eV too narrow. We have tested no fluoride, whose gap may be several eV too narrow.", "r²SCAN+U can choose the wrong magnetic order, or give one to a crystal that really has none."], "values": {"has_imaginary_modes": false, "highest_frequency_cm-1": 515, "optical_frequencies_at_gamma_cm-1": [76, 96, 117, 131, 141, 143, 174, 178, 190, 198, 211, 211, 216, 221, 222, 224, 261, 263, 321, 321, 324, 330, 354, 368, 379, 427, 468], "highest_longitudinal_frequency_at_gamma_cm-1": 515, "frequencies_at_zone_boundary_cm-1": {"q = (0, 0, 1/2)": [46, 46, 61, 61, 119, 119, 133, 133, 151, 151, 198, 198, 214, 214, 214, 214, 221, 221, 260, 260, 294, 294, 327, 327, 342, 342, 370, 370, 498, 498], "q = (1, 0, 0) ≡ (0, 1, 0)": [47, 75, 89, 100, 116, 118, 119, 125, 134, 141, 159, 180, 192, 194, 216, 217, 219, 224, 227, 261, 282, 305, 330, 338, 348, 380, 394, 428, 452, 459], "q = (1, 0, 1/2) ≡ (0, 1, 1/2)": [80, 80, 93, 93, 100, 100, 128, 128, 149, 149, 168, 168, 194, 194, 207, 207, 222, 222, 271, 271, 298, 298, 323, 323, 334, 334, 416, 416, 469, 469], "q = (1/2, 1/2, 0)": [100, 117, 117, 122, 145, 145, 147, 151, 174, 182, 204, 210, 215, 226, 233, 243, 246, 249, 264, 275, 283, 298, 313, 330, 337, 358, 383, 389, 425, 453], "q = (1/2, 1/2, 1/2)": [110, 110, 119, 119, 128, 128, 158, 158, 174, 174, 210, 210, 230, 230, 243, 243, 250, 250, 275, 275, 285, 285, 324, 324, 337, 337, 372, 372, 452, 452]}, "dispersion_cm-1": {"(ζ, 0, 0)": {"ζ = 0": [0, 0, 0, 76, 96, 117, 131, 141, 143, 174, 178, 190, 198, 211, 211, 216, 222, 225, 250, 261, 263, 321, 321, 324, 354, 368, 379, 427, 468, 473], "ζ = 1/2": [100, 117, 118, 121, 138, 149, 150, 156, 168, 179, 206, 210, 222, 226, 233, 243, 248, 250, 259, 272, 280, 297, 316, 331, 349, 356, 367, 397, 425, 453], "ζ = 1": [47, 75, 89, 100, 116, 118, 119, 125, 134, 141, 159, 180, 192, 194, 216, 217, 219, 224, 227, 261, 282, 305, 330, 338, 348, 380, 394, 428, 452, 459]}, "(0, ζ, 0)": {"ζ = 0": [0, 0, 0, 76, 96, 117, 131, 141, 143, 174, 178, 192, 198, 211, 216, 221, 222, 225, 246, 263, 280, 321, 321, 324, 330, 368, 379, 427, 453, 468], "ζ = 1/2": [34, 47, 78, 82, 100, 122, 122, 136, 142, 147, 158, 191, 203, 204, 211, 218, 221, 227, 246, 270, 280, 283, 327, 334, 362, 365, 383, 427, 456, 464], "ζ = 1": [47, 75, 89, 100, 116, 118, 119, 125, 134, 141, 159, 180, 192, 194, 216, 217, 219, 224, 227, 261, 282, 305, 330, 338, 348, 380, 394, 428, 452, 459]}, "(0, 0, ζ)": {"ζ = 0": [0, 0, 0, 76, 112, 117, 131, 143, 154, 174, 178, 190, 211, 211, 216, 221, 222, 225, 258, 261, 263, 321, 324, 330, 340, 354, 368, 379, 468, 515], "ζ = 1/4*": [23, 27, 66, 66, 95, 123, 136, 140, 146, 169, 190, 191, 211, 212, 215, 221, 222, 223, 260, 261, 268, 316, 325, 329, 341, 348, 368, 374, 479, 511], "ζ = 1/2": [46, 46, 61, 61, 119, 119, 133, 133, 151, 151, 198, 198, 214, 214, 214, 214, 221, 221, 260, 260, 294, 294, 327, 327, 342, 342, 370, 370, 498, 498]}}, "density_of_states": {"bin_width_cm-1": 40, "percent_of_modes": [0, 3, 11, 16, 9, 17, 13, 8, 11, 6, 2, 5, 1]}, "mean_frequency_cm-1": 238, "mean_frequency_by_element_cm-1": {"Na": 178, "Fe": 217, "F": 264}, "debye_temperature_of_the_mean_frequency_K": 456, "widest_gap_cm-1": 0, "zero_point_energy_meV_per_atom": 44.2, "vibrational_free_energy_meV_per_atom": {"50 K": 44, "100 K": 42, "200 K": 29, "298 K": 7, "600 K": -102, "1000 K": -305}, "vibrational_entropy_J_per_K_mol_atoms": {"50 K": 1.6, "100 K": 6.7, "200 K": 17.5, "298 K": 25.9, "600 K": 42.2, "1000 K": 54.6}, "isochoric_heat_capacity_J_per_K_mol_atoms": {"50 K": 3.9, "100 K": 11.4, "200 K": 19.3, "298 K": 22.0, "600 K": 24.2, "1000 K": 24.7}, "isochoric_specific_heat_at_298_K_J_per_g_K": 0.812, "mean_on_site_force_constant_N_per_m": {"Na": 49, "Fe": 198, "F": 90}, "rms_displacement_along_one_axis_at_298_K_Å": {"Na": 0.129, "Fe": 0.091, "F": 0.112}, "rms_displacement_along_one_axis_at_0_K_Å": {"Na": 0.069, "Fe": 0.044, "F": 0.065}, "rms_displacement_by_axis_at_298_K_Å": {"Na": {"a": 0.112, "b": 0.115, "c": 0.154}, "Fe": {"a": 0.086, "b": 0.094, "c": 0.094}, "F": {"a": 0.108, "b": 0.11, "c": 0.117}}}, "structure": {"cell": {"a": 3.123, "b": 10.176, "c": 7.372}, "sites": [["Na", "4c", 0, 0.25, 0.25], ["Fe", "4a", 0, 0, 0], ["F", "4c", 0, 0.9159, 0.25], ["F", "8f", 0, 0.3684, 0.5588]], "relaxed_in": "r²SCAN+U (U = 2.5 eV on Fe)", "starting_structure": "a measured one from the Crystallography Open Database"}, "ground_state": {"method": "r²SCAN+U", "program": "dft", "energy_above_hull_meV_per_atom": 5, "magnetic_order": "antiferromagnetic"}, "notes_on_the_results": {"notes": ["The zone's boundary is listed only where a wave doubles the cell. The softest mode there has 47% of its kinetic energy on Fe, 40% on F and 13% on Na, and moves the atoms mostly along a.", "The spectrum has no gap wider than 6 cm⁻¹.", "The forces are those of its calculated antiferromagnetic order at 0 K."]}, "run_times": {"this_property": ["r²SCAN+U single point (10 atoms, 192 k-points, spin-polarised): 32 s on 4 vCPUs (AMD EPYC).", "r²SCAN+U single point, 101 runs (spin-polarised): from 19 s (10 atoms, 192 k-points) to 2.5 min (40 atoms, 48 k-points) on 16 vCPUs (AMD EPYC), summing to 2.3 h.", "PBEsol+U single point, 5 runs (10 atoms, spin-polarised): from 7 s (48 k-points, light settings) to 30 s (400 k-points) on 4 vCPUs (AMD EPYC), summing to 69 s.", "PBEsol+U search for the lowest filling of the orbitals, 2 runs (10 atoms, 24 k-points, spin-polarised, light settings): 7 to 17 s each on 4 vCPUs (AMD EPYC).", "PBEsol+U relaxation (10 atoms, 96 k-points, spin-polarised, 6 steps): 18 s on 4 vCPUs (AMD EPYC).", "PBEsol+U single point with band energies, 2 runs (10 atoms, 400 k-points, spin-polarised): 10 s (bands at 37 k-points) and 12 s (bands at 139 k-points) on 16 vCPUs (AMD EPYC).", "PBEsol+U DFPT permittivity and Born charges with their ground state (10 atoms, 96 k-points, further k-points of its own for the field's response, spin-polarised): 39 s on 16 vCPUs (AMD EPYC).", "phonopy, phonon spectrum and thermal properties from given force constants (10 atoms): 3 s on 4 vCPUs (AMD EPYC).", "phonopy, phonon density of states from given force constants (10 atoms): 2 s on 4 vCPUs (AMD EPYC).", "phonopy, phonon dispersion from given force constants (10 atoms): 1 s on 4 vCPUs (AMD EPYC).", "Together these used 38 vCPU-hours."]}}